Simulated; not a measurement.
{"material": "amorphous Be₀.₉Ba₀.₁O₀.₈₆N₀.₁ on monolayer MoSe₂", "family": "amorphous insulators on monolayer channels", "design": {"channel": "MoSe2", "host": "Be", "guest": "Ba", "share": 0.1, "nitrogen": 0.1}, "what": "one periodic stack of amorphous Be₀.₉Ba₀.₁O₀.₈₆N₀.₁ and monolayer MoSe₂, with two interfaces", "formula": "Ba9Be79Mo12H8N8O80Se24", "method": "A stack is periodic, with one perfect trigonal prismatic sheet of 12 formula units between the two faces of a film of the insulator. The film was melted and quenched alone by the learned potential PET-MAD, with every mass set to 25 u, and four hydrogens on each face, which extra anions balance (two H₂O in an oxide). Restraints kept it within 21 Å, the anions apart, and each hydrogen on an anion near its face. That potential, with D3's dispersion, laid the sheet on the film and set the stack's height. Then r²SCAN+rVV10 relaxed its atoms for up to about eight steps at Γ, and r²SCAN at one other k-point lined up the sheet and the film's middle by the potentials at their atoms. The insulator's edges are medians over 6 cells of the glass alone, which PET-MAD quenched and r²SCAN relaxed. They are from PBE0 with 1/ε∞ of exact exchange, in one snapshot of PET-MAD's zero-point and 300 K vibrations. The sheet is cut from the 2H crystal, as r²SCAN+rVV10 relaxes that. Its edges are the free sheet's in HSE06, each moved as spin–orbit coupling moves r²SCAN's. The code is our DFT code, but for the crystal, the spin–orbit shifts and the glass's ε∞, which are VASP's.", "check_against_measurements": {"summary": "This method failed its check, against 20 barriers for holes by photoemission on MoS₂ and WS₂ of one or more layers. A change of insulator was 1.31 eV off (root mean square), where 0.5 was allowed and predicting no change gives 1.28. The values were 1.0 eV off, and the worst, one each of TiO₂ and ZnO, 2.5 eV. Three changes of channel on silica were 0.95 eV off, against 0.57. Six conduction edges by internal photoemission were from 0.4 eV too low to 1.4 eV too high. These figures are from before hydrogen was tethered to the anions in the melt. The channel's gap, which the barrier for electrons subtracts, is unchecked, as are the density, the permittivity and the bonds.", "properties": {}}, "caveats": ["The barriers rest on the dipoles of the film's faces, which the potential and the assumed amount of hydrogen set, and the standard errors leave that out. The potential feels no long-range field, and nothing keeps a film unpolarised. So a stack's barriers are for the film's middle, between faces whose own can differ by 2 eV. An insulator that is grown on a sheet may meet it quite differently, and its screening of the sheet's gap isn't included.", "A stack has a gap if r²SCAN gives it over 0.3 eV at its one k-point. The others are averaged in, and the mean is unsound if they are the majority.", "By our own rule, a cell is partly crystallised if its cations' strongest Bragg peak is over half a perfect crystal's. Glassy ones have 0.15 to 0.4 of it, and some lie between.", "The hybrid's gaps of these glasses can miss those of real films by about 2 eV either way. Silica's is 9.9 eV against a measured 8.9 (Afanas'ev and Stesmans, 2000).", "The quick quench leaves defects in some films, such as molecules of water, or silicon with under four anions."], "this_stack": {"electron_barrier_ev": 3.293, "hole_barrier_ev": 1.568, "r2scan_gap_at_one_k_point_ev": 1.404}, "mean_of_all_stacks": {"electron_barrier_ev": 3.432, "hole_barrier_ev": 1.429, "percent_with_a_gap": 93.75}, "partly_crystallised": false, "strongest_bragg_peak_of_the_cations": 0.111, "closest_pair_across_without_hydrogen": {"atoms": "Se–O", "angstrom": 2.96}, "hydrogens_on_no_anion": 0, "oxygens_with_two_or_more_hydrogens": 0, "quench_ps": 15.0, "structure_from_learned_potential": {"lattice_angstrom": [[11.46, 0.0, 0.0], [-5.73, 9.924, 0.0], [0.0, 0.0, 25.446]], "sites_fractional": [["Mo", 0.1472, 0.6662, 0.0606], ["Se", 0.8137, 0.3335, 0.9957], ["Se", 0.8123, 0.3316, 0.126], ["Mo", 0.3142, 0.9992, 0.0595], ["Se", 0.9773, 0.663, 0.9968], ["Se", 0.9802, 0.6667, 0.1256], ["Mo", 0.147, 0.1671, 0.0596], ["Se", 0.8126, 0.8337, 0.9961], ["Se", 0.8107, 0.832, 0.1236], ["Mo", 0.3133, 0.4993, 0.0602], ["Se", 0.9797, 0.1667, 0.9948], ["Se", 0.9805, 0.1655, 0.1254], ["Mo", 0.4788, 0.8321, 0.0598], ["Se", 0.1456, 0.4984, 0.9956], ["Se", 0.1472, 0.4995, 0.1255], ["Mo", 0.48, 0.3329, 0.0599], ["Se", 0.1466, 0.9992, 0.9945], ["Se", 0.1484, 0.0013, 0.124], ["Mo", 0.6443, 0.6642, 0.0602], ["Se", 0.3136, 0.3332, 0.9947], ["Se", 0.3135, 0.3328, 0.1247], ["Mo", 0.8132, 0.0013, 0.0602], ["Se", 0.4791, 0.665, 0.9949], ["Se", 0.4793, 0.6661, 0.1254], ["Mo", 0.6467, 0.1662, 0.0603], ["Se", 0.3118, 0.8317, 0.9942], ["Se", 0.3139, 0.834, 0.1245], ["Mo", 0.8114, 0.4979, 0.0615], ["Se", 0.4808, 0.1666, 0.9947], ["Se", 0.4798, 0.1659, 0.1245], ["Mo", 0.9805, 0.8328, 0.0599], ["Se", 0.6475, 0.4996, 0.995], ["Se", 0.6444, 0.4991, 0.1256], ["Mo", 0.9795, 0.3323, 0.0609], ["Se", 0.6465, 0.9997, 0.995], ["Se", 0.6452, 0.9985, 0.1254], ["O", 0.9473, 0.0202, 0.3134], ["Be", 0.8849, 0.0211, 0.7719], ["Be", 0.9933, 0.9747, 0.6148], ["Be", 0.9154, 0.9005, 0.8533], ["O", 0.6962, 0.7644, 0.2338], ["O", 0.3709, 0.9112, 0.557], ["Be", 0.7906, 0.7677, 0.7744], ["Be", 0.4202, 0.8974, 0.6961], ["Be", 0.3578, 0.3798, 0.5793], ["O", 0.5513, 0.7918, 0.7587], ["Be", 0.9283, 0.098, 0.6879], ["Be", 0.7175, 0.5076, 0.799], ["O", 0.8341, 0.4709, 0.3659], ["Be", 0.9378, 0.5767, 0.3234], ["O", 0.1873, 0.3454, 0.7408], ["Be", 0.896, 0.6717, 0.875], ["Be", 0.3532, 0.9897, 0.781], ["O", 0.2176, 0.4387, 0.4235], ["O", 0.8977, 0.2575, 0.3405], ["Be", 0.1721, 0.2951, 0.3978], ["O", 0.0251, 0.6873, 0.6756], ["Be", 0.1433, 0.8397, 0.667], ["N", 0.7831, 0.1925, 0.6171], ["Be", 0.1848, 0.3904, 0.5687], ["Ba", 0.8698, 0.4966, 0.5018], ["Be", 0.8514, 0.3135, 0.7731], ["N", 0.6774, 0.5828, 0.4117], ["O", 0.8361, 0.7634, 0.8841], ["O", 0.1374, 0.8439, 0.455], ["O", 0.636, 0.3318, 0.4315], ["O", 0.8402, 0.8853, 0.5749], ["O", 0.0602, 0.6675, 0.7767], ["Be", 0.1458, 0.7173, 0.4662], ["Ba", 0.2211, 0.0402, 0.5281], ["Ba", 0.1344, 0.4497, 0.2783], ["Be", 0.9471, 0.2805, 0.6159], ["O", 0.1289, 0.258, 0.8418], ["N", 0.0826, 0.7168, 0.3283], ["O", 0.9704, 0.3528, 0.4646], ["O", 0.2525, 0.3772, 0.6192], ["Ba", 0.5157, 0.7478, 0.2952], ["O", 0.0629, 0.1194, 0.5859], ["N", 0.801, 0.8942, 0.8101], ["O", 0.919, 0.0725, 0.4021], ["O", 0.8087, 0.6062, 0.2424], ["O", 0.2761, 0.6361, 0.3541], ["Be", 0.6626, 0.0476, 0.6332], ["Be", 0.1003, 0.0892, 0.3262], ["O", 0.6146, 0.101, 0.5255], ["Be", 0.2219, 0.7691, 0.7897], ["Be", 0.649, 0.7417, 0.4185], ["O", 0.9702, 0.9893, 0.4927], ["N", 0.045, 0.3958, 0.5688], ["Be", 0.2435, 0.3463, 0.7988], ["O", 0.9731, 0.4251, 0.7962], ["O", 0.9465, 0.977, 0.6725], ["O", 0.3677, 0.4679, 0.2868], ["Be", 0.8405, 0.8467, 0.5086], ["Be", 0.7114, 0.109, 0.721], ["O", 0.1526, 0.9399, 0.713], ["O", 0.8137, 0.5214, 0.7479], ["Be", 0.7633, 0.3202, 0.6194], ["O", 0.4462, 0.1383, 0.7677], ["Be", 0.1775, 0.7707, 0.2742], ["N", 0.7222, 0.2458, 0.7415], ["Be", 0.7113, 0.7383, 0.8529], ["O", 0.4032, 0.7363, 0.6876], ["O", 0.0699, 0.9868, 0.8526], ["O", 0.5801, 0.7514, 0.8614], ["Be", 0.7019, 0.6459, 0.2538], ["Be", 0.9909, 0.8162, 0.4449], ["Be", 0.3918, 0.7484, 0.7544], ["Be", 0.1804, 0.0366, 0.6674], ["O", 0.6686, 0.3371, 0.5806], ["O", 0.5501, 0.3925, 0.7996], ["O", 0.1057, 0.6029, 0.4248], ["O", 0.8967, 0.4538, 0.2798], ["Be", 0.269, 0.0208, 0.2759], ["O", 0.4371, 0.3152, 0.3212], ["Be", 0.7048, 0.8629, 0.6049], ["Be", 0.5724, 0.388, 0.5533], ["Be", 0.1432, 0.5619, 0.5631], ["Be", 0.9617, 0.1581, 0.3457], ["O", 0.0873, 0.4964, 0.703], ["O", 0.9695, 0.8564, 0.3881], ["O", 0.4798, 0.2496, 0.5162], ["O", 0.4365, 0.0879, 0.3022], ["O", 0.2164, 0.1807, 0.6768], ["O", 0.3839, 0.4907, 0.8087], ["Be", 0.5704, 0.8194, 0.6949], ["Be", 0.5274, 0.5102, 0.809], ["Be", 0.9718, 0.2962, 0.5189], ["Be", 0.0962, 0.3673, 0.7031], ["O", 0.8287, 0.0817, 0.7327], ["Be", 0.1346, 0.8965, 0.8537], ["Be", 0.8829, 0.9298, 0.3683], ["O", 0.0394, 0.0712, 0.7617], ["O", 0.727, 0.8122, 0.3666], ["O", 0.6305, 0.5861, 0.3082], ["O", 0.2602, 0.7043, 0.2499], ["Be", 0.3181, 0.7566, 0.5424], ["Be", 0.4673, 0.2367, 0.2765], ["N", 0.4813, 0.6499, 0.422], ["O", 0.674, 0.6345, 0.8022], ["Be", 0.5226, 0.7327, 0.4781], ["Be", 0.778, 0.4656, 0.2544], ["Be", 0.5245, 0.2815, 0.6317], ["O", 0.1565, 0.6649, 0.5205], ["O", 0.0187, 0.2448, 0.6633], ["Be", 0.6374, 0.837, 0.8068], ["O", 0.2775, 0.2226, 0.7895], ["O", 0.6473, 0.7749, 0.655], ["Be", 0.859, 0.3645, 0.3314], ["Be", 0.1614, 0.663, 0.3686], ["Be", 0.9457, 0.0593, 0.5431], ["Be", 0.9605, 0.6806, 0.7351], ["O", 0.8307, 0.5424, 0.8438], ["O", 0.8773, 0.7319, 0.4884], ["O", 0.6428, 0.5041, 0.5119], ["Be", 0.5475, 0.3649, 0.4717], ["O", 0.1141, 0.9322, 0.6189], ["Be", 0.2869, 0.354, 0.4689], ["O", 0.6858, 0.7752, 0.4808], ["Be", 0.1421, 0.2251, 0.6347], ["O", 0.6213, 0.33, 0.2488], ["O", 0.4254, 0.382, 0.4428], ["O", 0.2621, 0.646, 0.7862], ["O", 0.304, 0.8679, 0.6534], ["O", 0.2759, 0.649, 0.5934], ["O", 0.5873, 0.3245, 0.6882], ["Be", 0.5723, 0.222, 0.7336], ["Be", 0.9947, 0.5382, 0.6745], ["Be", 0.1107, 0.5505, 0.7642], ["Be", 0.7045, 0.6644, 0.3581], ["Be", 0.0785, 0.8527, 0.3519], ["Be", 0.1251, 0.1202, 0.818], ["Be", 0.3113, 0.7299, 0.6424], ["O", 0.2504, 0.9028, 0.8239], ["Be", 0.4937, 0.4642, 0.3041], ["O", 0.454, 0.1298, 0.6093], ["O", 0.5873, 0.9878, 0.6867], ["Be", 0.0163, 0.0881, 0.4464], ["O", 0.0528, 0.7571, 0.8849], ["Be", 0.3757, 0.9763, 0.6088], ["Be", 0.7501, 0.3919, 0.7075], ["N", 0.1537, 0.2462, 0.3385], ["Be", 0.5152, 0.527, 0.4234], ["Be", 0.5191, 0.9386, 0.5393], ["O", 0.4864, 0.3912, 0.6025], ["O", 0.1731, 0.0039, 0.3271], ["Ba", 0.7462, 0.1466, 0.4325], ["Be", 0.4245, 0.2501, 0.7897], ["Be", 0.3308, 0.5863, 0.3993], ["Ba", 0.9578, 0.8735, 0.2356], ["O", 0.8728, 0.1406, 0.5259], ["Be", 0.2992, 0.324, 0.3116], ["Be", 0.7182, 0.6363, 0.4748], ["Be", 0.0119, 0.9346, 0.7239], ["Be", 0.7114, 0.4603, 0.3981], ["O", 0.2005, 0.8929, 0.2431], ["Be", 0.9261, 0.536, 0.8004], ["O", 0.3703, 0.8794, 0.7531], ["Be", 0.0965, 0.4646, 0.4384], ["O", 0.2842, 0.3813, 0.5282], ["O", 0.1671, 0.2049, 0.4457], ["O", 0.3228, 0.1666, 0.2432], ["O", 0.903, 0.7814, 0.7404], ["O", 0.8487, 0.4424, 0.6556], ["Ba", 0.8026, 0.6634, 0.6337], ["Be", 0.1817, 0.1997, 0.735], ["O", 0.4574, 0.796, 0.5094], ["Ba", 0.4255, 0.4998, 0.6904], ["Ba", 0.3743, 0.1525, 0.3989], ["O", 0.6406, 0.9496, 0.5862], ["Be", 0.5523, 0.1869, 0.5516], ["Be", 0.7404, 0.1098, 0.5588], ["H", 0.3168, 0.1533, 0.2058], ["H", 0.6137, 0.2988, 0.213], ["H", 0.482, 0.05, 0.2834], ["H", 0.2784, 0.7403, 0.2147], ["H", 0.5631, 0.7825, 0.8939], ["H", 0.3619, 0.5631, 0.8105], ["H", 0.0555, 0.2744, 0.847], ["H", 0.1007, 0.7086, 0.8825]]}, "structure_after_r2scan": {"lattice_angstrom": [[11.46, 0.0, 0.0], [-5.73, 9.924, 0.0], [0.0, 0.0, 25.446]], "sites_fractional": [["Mo", 0.1265, 0.7181, 0.0581], ["Se", 0.7916, 0.3853, 0.9922], ["Se", 0.7913, 0.3833, 0.1233], ["Mo", 0.2913, 0.0497, 0.0576], ["Se", 0.9563, 0.7161, 0.995], ["Se", 0.9581, 0.7156, 0.1228], ["Mo", 0.1255, 0.2184, 0.0574], ["Se", 0.7921, 0.8852, 0.9925], ["Se", 0.79, 0.885, 0.1233], ["Mo", 0.2913, 0.5504, 0.0575], ["Se", 0.9587, 0.2184, 0.9921], ["Se", 0.9589, 0.2182, 0.1229], ["Mo", 0.4583, 0.8849, 0.0573], ["Se", 0.1249, 0.5515, 0.9922], ["Se", 0.1252, 0.5501, 0.1232], ["Mo", 0.4582, 0.3857, 0.0574], ["Se", 0.1243, 0.0502, 0.9923], ["Se", 0.126, 0.0525, 0.1229], ["Mo", 0.6258, 0.7178, 0.058], ["Se", 0.2915, 0.3845, 0.9918], ["Se", 0.2916, 0.3846, 0.1231], ["Mo", 0.7921, 0.0517, 0.0574], ["Se", 0.4588, 0.7178, 0.9926], ["Se", 0.4586, 0.7179, 0.123], ["Mo", 0.6258, 0.2176, 0.0572], ["Se", 0.291, 0.8838, 0.9919], ["Se", 0.2931, 0.8848, 0.1233], ["Mo", 0.7887, 0.5491, 0.0587], ["Se", 0.458, 0.2177, 0.9922], ["Se", 0.4594, 0.2185, 0.1218], ["Mo", 0.9574, 0.885, 0.0582], ["Se", 0.6252, 0.5514, 0.9922], ["Se", 0.6235, 0.5514, 0.124], ["Mo", 0.9582, 0.3848, 0.0576], ["Se", 0.6253, 0.0511, 0.9918], ["Se", 0.625, 0.0511, 0.1229], ["O", 0.9509, 0.011, 0.3132], ["Be", 0.89, 0.0123, 0.7732], ["Be", 0.999, 0.9659, 0.6158], ["Be", 0.9216, 0.8927, 0.8555], ["O", 0.6923, 0.7447, 0.2289], ["O", 0.3756, 0.9012, 0.5571], ["Be", 0.796, 0.7588, 0.7762], ["Be", 0.4246, 0.8867, 0.6965], ["Be", 0.3636, 0.373, 0.5797], ["O", 0.5563, 0.7824, 0.7599], ["Be", 0.9313, 0.0878, 0.6881], ["Be", 0.7235, 0.4984, 0.8009], ["O", 0.8367, 0.4579, 0.3657], ["Be", 0.9416, 0.5643, 0.3244], ["O", 0.1946, 0.337, 0.7417], ["Be", 0.9015, 0.6636, 0.8773], ["Be", 0.3582, 0.9799, 0.7815], ["O", 0.2207, 0.4289, 0.4234], ["O", 0.9026, 0.2474, 0.3397], ["Be", 0.175, 0.2848, 0.3984], ["O", 0.0304, 0.6777, 0.6774], ["Be", 0.1483, 0.8294, 0.668], ["N", 0.7875, 0.1812, 0.6178], ["Be", 0.1905, 0.3832, 0.5696], ["Ba", 0.8733, 0.4849, 0.5025], ["Be", 0.8562, 0.3061, 0.7739], ["N", 0.6813, 0.5729, 0.4107], ["O", 0.842, 0.7564, 0.8869], ["O", 0.1437, 0.8366, 0.4544], ["O", 0.6372, 0.3188, 0.431], ["O", 0.8435, 0.8754, 0.5753], ["O", 0.0651, 0.6588, 0.7785], ["Be", 0.1498, 0.7083, 0.4659], ["Ba", 0.2244, 0.0301, 0.5296], ["Ba", 0.1371, 0.4364, 0.278], ["Be", 0.952, 0.2699, 0.6164], ["O", 0.1346, 0.2486, 0.8432], ["N", 0.0848, 0.7064, 0.328], ["O", 0.9741, 0.3421, 0.4646], ["O", 0.2577, 0.3678, 0.6201], ["Ba", 0.5156, 0.7321, 0.2962], ["O", 0.0674, 0.1095, 0.5866], ["N", 0.8063, 0.8855, 0.8122], ["O", 0.9234, 0.0632, 0.4023], ["O", 0.8047, 0.5867, 0.234], ["O", 0.2773, 0.6232, 0.3529], ["Be", 0.6656, 0.0369, 0.6337], ["Be", 0.1041, 0.0786, 0.326], ["O", 0.6194, 0.0908, 0.5254], ["Be", 0.2274, 0.7596, 0.7904], ["Be", 0.6537, 0.7272, 0.4175], ["O", 0.9737, 0.9777, 0.4932], ["N", 0.0491, 0.3859, 0.5692], ["Be", 0.2501, 0.3374, 0.8002], ["O", 0.9779, 0.416, 0.7985], ["O", 0.9508, 0.9669, 0.6733], ["O", 0.3764, 0.4607, 0.289], ["Be", 0.8434, 0.8343, 0.5086], ["Be", 0.716, 0.0989, 0.7217], ["O", 0.158, 0.9304, 0.7141], ["O", 0.8191, 0.5122, 0.7496], ["Be", 0.768, 0.3102, 0.6201], ["O", 0.452, 0.1289, 0.7691], ["Be", 0.1781, 0.7603, 0.2732], ["N", 0.7269, 0.2363, 0.7422], ["Be", 0.718, 0.732, 0.8548], ["O", 0.4072, 0.7248, 0.6884], ["O", 0.0764, 0.977, 0.8539], ["O", 0.5847, 0.7417, 0.863], ["Be", 0.7008, 0.6269, 0.2489], ["Be", 0.9958, 0.8075, 0.4454], ["Be", 0.3961, 0.7371, 0.7551], ["Be", 0.1871, 0.027, 0.6683], ["O", 0.6714, 0.3252, 0.5813], ["O", 0.5564, 0.3829, 0.8022], ["O", 0.1099, 0.5933, 0.4247], ["O", 0.8993, 0.4439, 0.2793], ["Be", 0.2694, 0.0095, 0.2764], ["O", 0.4425, 0.3051, 0.3229], ["Be", 0.7069, 0.8512, 0.6049], ["Be", 0.577, 0.3784, 0.5535], ["Be", 0.1476, 0.5526, 0.5631], ["Be", 0.9663, 0.149, 0.3461], ["O", 0.0902, 0.4856, 0.7048], ["O", 0.973, 0.8476, 0.3887], ["O", 0.4831, 0.2381, 0.5162], ["O", 0.4378, 0.0753, 0.3032], ["O", 0.2224, 0.1711, 0.6775], ["O", 0.39, 0.4809, 0.8109], ["Be", 0.5745, 0.8083, 0.6957], ["Be", 0.5333, 0.5006, 0.8113], ["Be", 0.9767, 0.286, 0.519], ["Be", 0.1026, 0.3581, 0.7039], ["O", 0.8332, 0.0713, 0.7336], ["Be", 0.1407, 0.8862, 0.8549], ["Be", 0.886, 0.92, 0.3685], ["O", 0.0447, 0.0617, 0.7629], ["O", 0.7306, 0.8012, 0.3651], ["O", 0.6419, 0.5752, 0.306], ["O", 0.2625, 0.6957, 0.249], ["Be", 0.3229, 0.7467, 0.5421], ["Be", 0.4704, 0.2249, 0.2785], ["N", 0.4848, 0.6395, 0.4204], ["O", 0.6803, 0.6254, 0.8044], ["Be", 0.5272, 0.722, 0.477], ["Be", 0.7803, 0.4519, 0.2523], ["Be", 0.5301, 0.2716, 0.6319], ["O", 0.1606, 0.6559, 0.5206], ["O", 0.0243, 0.2352, 0.6643], ["Be", 0.6416, 0.8275, 0.8082], ["O", 0.2838, 0.2136, 0.7905], ["O", 0.6509, 0.7635, 0.6556], ["Be", 0.8616, 0.353, 0.3306], ["Be", 0.1645, 0.6522, 0.3682], ["Be", 0.9482, 0.047, 0.5438], ["Be", 0.9659, 0.6716, 0.7368], ["O", 0.8366, 0.5343, 0.8459], ["O", 0.882, 0.7204, 0.4887], ["O", 0.6468, 0.4922, 0.5112], ["Be", 0.5507, 0.3535, 0.4717], ["O", 0.118, 0.9214, 0.6201], ["Be", 0.2912, 0.3449, 0.4697], ["O", 0.6896, 0.7625, 0.4803], ["Be", 0.1471, 0.2159, 0.6354], ["O", 0.6213, 0.3165, 0.249], ["O", 0.4286, 0.3716, 0.4431], ["O", 0.2666, 0.636, 0.7877], ["O", 0.3086, 0.8571, 0.6538], ["O", 0.2808, 0.6392, 0.5934], ["O", 0.5911, 0.316, 0.6892], ["Be", 0.577, 0.2124, 0.7342], ["Be", 0.9989, 0.5281, 0.6754], ["Be", 0.1148, 0.5395, 0.7659], ["Be", 0.7117, 0.6546, 0.3566], ["Be", 0.081, 0.8423, 0.3525], ["Be", 0.1308, 0.1103, 0.8189], ["Be", 0.3159, 0.7188, 0.6428], ["O", 0.2566, 0.8933, 0.825], ["Be", 0.5022, 0.4541, 0.3049], ["O", 0.4575, 0.1191, 0.6098], ["O", 0.5912, 0.9774, 0.6874], ["Be", 0.0195, 0.0776, 0.4472], ["O", 0.0595, 0.7468, 0.8864], ["Be", 0.3796, 0.9659, 0.609], ["Be", 0.7547, 0.3833, 0.7083], ["N", 0.1586, 0.2363, 0.3387], ["Be", 0.518, 0.5157, 0.4228], ["Be", 0.5239, 0.928, 0.5393], ["O", 0.4912, 0.3819, 0.6028], ["O", 0.1752, 0.9923, 0.3272], ["Ba", 0.7519, 0.1389, 0.4322], ["Be", 0.4307, 0.2408, 0.7912], ["Be", 0.3329, 0.5744, 0.3987], ["Ba", 0.9538, 0.8619, 0.2359], ["O", 0.8771, 0.13, 0.5262], ["Be", 0.3063, 0.3167, 0.3137], ["Be", 0.7225, 0.6246, 0.4743], ["Be", 0.0174, 0.9257, 0.725], ["Be", 0.7135, 0.4477, 0.3977], ["O", 0.1991, 0.8831, 0.2423], ["Be", 0.9313, 0.527, 0.8024], ["O", 0.3732, 0.8684, 0.7534], ["Be", 0.1003, 0.4547, 0.4383], ["O", 0.2909, 0.3769, 0.5287], ["O", 0.1706, 0.1949, 0.4467], ["O", 0.325, 0.1574, 0.2448], ["O", 0.9075, 0.7724, 0.7415], ["O", 0.8525, 0.4339, 0.6561], ["Ba", 0.8105, 0.6605, 0.6361], ["Be", 0.1872, 0.1905, 0.7357], ["O", 0.4621, 0.7852, 0.5089], ["Ba", 0.4349, 0.4872, 0.6908], ["Ba", 0.3726, 0.1385, 0.401], ["O", 0.6435, 0.9384, 0.5866], ["Be", 0.5565, 0.1763, 0.5516], ["Be", 0.7448, 0.0988, 0.5593], ["H", 0.321, 0.1431, 0.2075], ["H", 0.6049, 0.2996, 0.2117], ["H", 0.4851, 0.0397, 0.284], ["H", 0.2837, 0.7358, 0.2145], ["H", 0.5672, 0.7754, 0.8948], ["H", 0.3694, 0.5543, 0.8127], ["H", 0.0611, 0.2655, 0.8474], ["H", 0.1053, 0.6965, 0.8814]]}, "definitions": "The barrier for holes is the channel's valence edge less the insulator's, and that for electrons is the insulator's conduction edge less the channel's. By our own rule, the glass's valence edge passes over one filled level for every 20 anions, which in oxides usually puts it 0.2 to 0.7 eV under the highest, and with nitrogen can put it further. Its conduction edge passes over up to as many empty levels that are spread over fewer than ten atoms.", "run_times": ["r²SCAN and HSE06 on the channel in our DFT code, 2 runs (3 to 12 atoms): 10 to 58 s each on 16 vCPUs (AMD EPYC).", "melt, quench and vibrations of the glass with PET-MAD, 6 runs (143 atoms): 3,518 to 4,256 s each on 4 vCPUs (AMD EPYC).", "r²SCAN relaxation of the glass in our DFT code, 6 runs (143 atoms): 93 to 557 s each on 16 vCPUs (AMD EPYC, Intel Xeon).", "levels of the glass in our DFT code, once with HSE06 and twice with dielectric-dependent PBE0, 6 runs (143 atoms): 152 to 284 s each on 16 vCPUs (AMD EPYC, Intel Xeon).", "melt and quench of the film with PET-MAD, 16 runs (184 atoms): 2,862 to 7,077 s each on 4 vCPUs (AMD EPYC).", "relaxation of the sheet on the film with PET-MAD and D3, 16 runs (220 atoms): 398 to 995 s each on 4 vCPUs (AMD EPYC, Intel Xeon).", "r²SCAN+rVV10 relaxation of the stack in our DFT code, 16 runs (220 atoms): 69 to 180 s each on 16 vCPUs (AMD EPYC, Intel Xeon)."]}